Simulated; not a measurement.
{"formula": "CsAcTiO4", "space_group": "P2_1/m", "property": "refractive index and optical absorption", "method": {"name": "r²SCAN by independent particles, moved to HSE06's gap, without excitons, local fields, phonons or spin–orbit coupling", "program": "dft", "known_error": "In our tests on 54 crystals with direct gaps over 1.2 eV, it missed the refractive index measured below the gap by 3% on average, while Abbe numbers were about a quarter too high, and absorption near the edge was often only half the measured."}, "notes": ["The onsets share the error of HSE06's gap. In our tests on 35 oxides of early transition metals to which it gave over 4 eV, HSE06's gap was always wider than the measured one, mostly an edge of absorption, by 1.0 eV on average.", "Coordinates of k are in the reciprocal axes of the conventional cell.", "The remaining notes are on the crystal's structure and ground state.", "In a wide-gap oxide of Ti, V, Nb, Ta, Mo or W, the gap in r²SCAN is typically 0 to 15% below the measured edge of absorption, by our tests."], "structure": {"cell": {"a": 6.365, "b": 6.136, "c": 8.116, "beta": 106.58}, "sites": [["Cs", "2e", 0.1952, 0.25, 0.4249], ["Ac", "2e", 0.2806, 0.25, 0.945], ["Ti", "2e", 0.7458, 0.25, 0.8365], ["O", "2e", 0.9295, 0.25, 0.7021], ["O", "2e", 0.9352, 0.25, 0.0474], ["O", "4f", 0.4419, 0.5207, 0.1735]], "relaxed_in": "r²SCAN", "starting_structure": "a calculated one from the Alexandria database"}, "values": {"refractive_index_at_long_wavelengths": 1.79, "electronic_permittivity": 3.19, "refractive_index_at_589_nm": 1.82, "refractive_index_at_589_nm_by_polarisation": {"along b": 1.78, "perpendicular to the ab plane": 1.8, "along a": 1.87}, "birefringence_at_long_wavelengths": 0.085, "birefringence_at_589_nm": 0.091, "abbe_number": 39, "onset_of_direct_absorption_at_1_per_μm_eV": 5.94, "onset_above_band_gap_eV": 0.37, "onset_of_direct_absorption_at_10_per_μm_eV": 6.16, "direct_absorption_at_589_nm_per_μm": 0, "efficiency_of_an_ideal_solar_cell_0.5_μm_thick_by_direct_absorption_percent": 0.0}, "ground_state": {"method": "r²SCAN", "program": "dft", "energy_above_hull_meV_per_atom": 68, "magnetic_order": "none"}, "notes_on_the_results": {"notes": ["Every transition is moved up by 0.85 eV, which makes the least direct gap 5.71 eV, as in HSE06. The band gap in HSE06 is 5.57 eV, and without phonons nothing is absorbed between the two.", "The transition across r²SCAN's least direct gap, at a point near k = (0, 0.06, 0), is weak: its Kane energy 2|p|²/m is 0.36 eV, as a mean over polarisations. The first transition at that point whose mean Kane energy is 1 eV or more lies 0.63 eV higher.", "Some polarisation reaches 1 per μm at 5.73 eV, and at 6.07 eV all of them do, a spread of 0.34 eV. The first polarisation lies along b and the last at 34° from c, 90° apart.", "Up to 13 eV, the mean ε₂, smoothed by 0.1 eV, has peaks of 4.9 at 8.2 eV and 3.7 at 10.0 eV."]}, "run_times": {"this_property": ["HSE06 single point with band energies (14 atoms, 3×3×3 k-mesh, bands at 9 k-points): 35 s on 16 vCPUs (Intel Xeon).", "r²SCAN single point with independent-particle optics, 2 runs (14 atoms, 60 k-points): 57 s (1 k-point for the optics, 68 empty bands) and 13 min (92 empty bands, k·p interpolation between the k-points) on 4 vCPUs (Intel Xeon).", "Together these used 65 vCPU-minutes."]}}